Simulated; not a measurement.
{"formula": "Ba2Bi2O5", "space_group": "P2_1/c", "property": "point defect", "of": {"defect": "K on Ba's site"}, "method": {"name": "DD-RSH-CAM supercell at one k-point, with the atoms relaxed from where r²SCAN left them after a search in PBEsol, and corrected for its size, with r²SCAN's changes of energy in a larger supercell of 108 atoms", "program": "VASP 6.6.1, with our DFT code for the band gap and the permittivities, and pydefect 0.10.1 for the correction", "known_error": "Four deep acceptors' levels were 0.4 to 1.2 eV deeper than measured; those tests had no larger supercell and no relaxation in the hybrid."}, "notes": ["Charges from +3 to −1 were calculated, in a supercell of 54 atoms whose images lie 9.7 Å apart. There, at one mean-value k-point, away from Γ, VASP relaxed 42 defect structures with PBEsol, and then, with r²SCAN, the best at each charge that the defect held. A relaxation stops, often at its first step in the second functional, once it is predicted to gain under 4 meV more in the first or 8 meV in the second, and that gain is counted. One that runs out of steps may have up to 50 meV left. The size correction (after Kumagai and Oba) uses a static permittivity of 16 to 69 by axis.", "This K has no valence electron left to give once the defect's charge is −1, so at +3 the further holes are on the host's atoms, some of which may have formed a new bond. Only the nearest neighbours are listed, so longer bonds may be left out.", "In our tests on nine oxides of Zn, Cd or main-group metals, DD-RSH-CAM's gap was always wider than the measured one, by 0.7 eV on average. So this gap may be too wide, and levels may lie nearer one edge or both than is given.", "The remaining notes are on the crystal's structure and ground state.", "With spin–orbit coupling a gap in r²SCAN is usually too narrow, so it needn't be nearer the real one than the gap without."], "caution": "Some of these results are doubtful; see the notes after them.", "values": {"host_band_gap_eV": 3.83, "stable_charges": null, "transition_levels": [{"charges": "+3/+2", "above_valence_band_eV": null, "below_conduction_band_eV": null}, {"charges": "+2/-1", "above_valence_band_eV": null, "below_conduction_band_eV": null}]}, "structure": {"cell": {"a": 7.415, "b": 7.543, "c": 6.167, "beta": 100.4}, "sites": [["Ba", "4e", 0.3664, 0.0759, 0.2243], ["Bi", "4e", 0.1293, 0.6199, 0.2298], ["O", "2a", 0, 0, 0], ["O", "4e", 0.3089, 0.7313, 0.961], ["O", "4e", 0.3138, 0.0874, 0.7567]], "relaxed_in": "r²SCAN", "starting_structure": "a calculated one from the Materials Project"}, "ground_state": {"method": "r²SCAN", "program": "our DFT code", "energy_above_hull_meV_per_atom": 0, "magnetic_order": "none"}, "notes_on_the_results": {"notes": ["VASP then relaxed the perfect cell and five of the defect's structures in DD-RSH-CAM, on the same lattice. The perfect cell's atoms moved by up to 0.13 Å, which gained 0.39 eV, and the defect's structures were given the same moves beforehand. The valence-band top is the perfect cell's highest level, moved by r²SCAN's step from its k-point to the true top. The gap of 3.83 eV is DD-RSH-CAM's by our DFT code on r²SCAN's structure, plus the 0.14 eV by which relaxing widened it at the cell's k-point. These values leave out spin–orbit coupling, which narrows the ground state's gap by 0.12 eV. DD-RSH-CAM's share of exact exchange falls from 100% at short range to 21% at long range, which is the inverse of the crystal's electronic permittivity, and is half way between at 0.4 Å.", "With r²SCAN, VASP also relaxed the states that are stable or nearly so in a larger supercell, of 108 atoms whose images lie 12.9 Å apart, and corrected them likewise. That changed their energies by +0.38 eV at +3, +0.22 eV at +2, +0.11 eV at +1 and +0.01 eV at −1. DD-RSH-CAM wasn't run in that cell, and its energies at those charges are given the same changes.", "As the Fermi level rises through the gap, the defect's charge seems to go from +3 to +2, then −1. (+3/+2) isn't settled, and came out 0.29 eV above the valence-band top and 3.54 eV below the conduction-band bottom. (+2/−1) isn't settled: at a charge of 0, the search for a trapped hole found only one that has at most a quarter of its orbital on any one atom, and whose depth this method can't give. Such a carrier can still be a small polaron that one atom shares with its neighbours. By r²SCAN or r²SCAN+rVV10, with the self-interaction taken out, most that we examined had over two thirds of their orbital on seven atoms. Whatever that state's energy, the charges +1 and −1 cross 0.81 eV above the valence-band top and 3.01 eV below the conduction-band bottom, so the acceptor level is at least that deep. The charge of +2 may not be stable at all, since the state at a charge of 0 may lie lower.", "Counting from the valence-band top, the study from r²SCAN's energies, in HSE06's gap of 2.9 eV, has (+3/−1) unsettled at 0.43 eV. Not all of that study's levels are settled.", "At a charge of −1, it has 7 O at 2.67 to 3.18 Å, where Ba had 7 O at 2.61 to 3.09 Å. At a charge of +2, with one unpaired electron and 95% of the atoms' spin on two O, it has 5 O at 2.64 to 2.98 Å, where Ba had 7 O at 2.61 to 3.09 Å (of which 2 O are now 3.35 to 3.53 Å away), and lies 0.3 Å off the site, and one O atom has moved 2.1 Å off its site. At a charge of +3, it has 6 O at 2.64 to 3.16 Å, where Ba had 7 O at 2.61 to 3.09 Å (of which 1 O is now 3.28 Å away), and one O atom has moved 1.6 Å off its site.", "At a charge of +1 it can rearrange, but the best such structure that was found misses being stable by 0.59 eV where it comes nearest: it has 7 O at 2.67 to 3.26 Å, where Ba had 7 O at 2.61 to 3.09 Å, and one O atom has moved 1.0 Å off its site.", "The defect's own relaxation in DD-RSH-CAM gained 0.22 eV at +3, 0.53 eV at +2, 0.10 eV at +1 and 0.02 eV at −1.", "At a charge of +3 and +1 at least one starting structure didn't settle, or rearranged the whole cell, and is left out. That near the valence-band top, and at so high a charge, (+3/+2) may not lie in the gap at all, given the error of the correction for the cell's size.", "These further numbers aren't settled. A state at a charge of 0 isn't counted, since a carrier is held only weakly or loosely, and a distortion that wasn't calculated might trap it. If it is counted, then by DD-RSH-CAM's own states, at +3, +2, +1, 0 and −1, the metastable (0/−1) lies 0.98 eV above the valence-band top, (+2/−1) lies 1.11 eV above the valence-band top and the uncounted state at a charge of 0 misses being stable by 0.13 eV.", "The remaining notes are on the crystal's structure and ground state.", "Learned potentials relaxed some other structures of this formula and put them higher, and DFT didn't calculate them, so one may still be lower.", "Without spin–orbit coupling, a wide gap in r²SCAN of an oxide of Bi is typically within about 10% of the measured edge of absorption."]}, "run_times": {"this_property": ["Our DFT code, r²SCAN DFPT permittivity and Born charges with their ground state (18 atoms, 48 k-points, further k-points of its own for the field's response): 27 s on 16 vCPUs (AMD EPYC).", "Our DFT code, RPA@r²SCAN dielectric matrix at one q-point with its ground state (18 atoms, 2 k-points, 1,415 empty bands, 150 eV screening cutoff): 36 s on 16 vCPUs (AMD EPYC).", "Our DFT code, DD-RSH-CAM single point (18 atoms, 36 k-points): 2.0 min on 16 vCPUs (AMD EPYC).", "Our DFT code, DD-RSH-CAM's screened stand-in single point with band energies (18 atoms, 36 k-points, bands at 6 k-points): 4.3 min on 16 vCPUs (AMD EPYC).", "Our DFT code, r²SCAN single point (18 atoms, 36 k-points): 12 s on 4 vCPUs (AMD EPYC).", "Our DFT code, HSE06 single point with band energies (18 atoms, 36 k-points, bands at 6 k-points): 2.6 min on 16 vCPUs (AMD EPYC).", "Our DFT code, r²SCAN single point with band energies (18 atoms, 60 k-points, bands at 4 k-points): 21 s on 4 vCPUs (AMD EPYC).", "Our DFT code, r²SCAN DFPT Γ-point phonons, permittivity and Born charges with their ground state (18 atoms, 48 k-points, further k-points of its own for the field's response): 74 s on 16 vCPUs (AMD EPYC).", "Our DFT code, r²SCAN DFPT Γ-point phonons with their ground state (18 atoms, 160 k-points): 1.9 min on 16 vCPUs (AMD EPYC).", "pydefect, finite-size charge corrections, 61 runs: 2 to 5 s each on 4 vCPUs (AMD EPYC), summing to 3.0 min.", "Its runs, timed or not, include those on the perfect crystal, and the semilocal search for the defect's structures."]}}